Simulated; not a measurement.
{"formula": "Cs3AuO", "space_group": "P6_3/mmc", "property": "Bader charges", "method": {"name": "r²SCAN+rVV10, with Bader's analysis of the density", "program": "our DFT code", "known_error": "In our tests on over 100 crystals, our DFT code's and VASP's mean charges of an element differed by 0.01 e in the median, and by about 0.3 e at most, in perchlorates, where our DFT code's match a calculation with all the electrons."}, "notes": ["A Bader charge is not an oxidation state: in a salt it's usually smaller, and in an alloy it also counts how the atoms share the space.", "Our own script averages the atoms' charges, and gives any maximum of the density on a bond between two like atoms of a non-metal or metalloid to those atoms.", "The values leave out spin–orbit coupling.", "The remaining notes are on the crystal's structure and ground state.", "In our tests on compounds of Rh, Ir, Pd, Pt or Au with oxygen or a halogen, the gap in r²SCAN+rVV10 was typically 30 to 50% narrower than HSE06's, which may itself be too wide."], "caution": "The crystal's structure or ground state is in some doubt; see the notes after the results.", "structure": {"cell": {"a": 7.7, "c": 6.928}, "sites": [["Cs", "6h", 0.8376, 0.6752, 0.25], ["Au", "2c", "1/3", "2/3", 0.25], ["O", "2a", 0, 0, 0]], "relaxed_in": "r²SCAN+rVV10", "starting_structure": "a measured one from the Crystallography Open Database"}, "values": {"mean_charges_e": {"Cs": 0.74, "Au": -0.81, "O": -1.4}, "mean_basin_volumes_Å3": {"Cs": 37.0, "Au": 50.0, "O": 16.9}}, "ground_state": {"method": "r²SCAN+rVV10", "program": "our DFT code", "energy_above_hull_meV_per_atom": 0, "magnetic_order": "none"}, "notes_on_the_results": {"notes": ["The remaining notes are on the crystal's structure and ground state.", "Its volume ends 5% smaller than in the measured structure from which it began, which is beyond the usual error."]}, "run_times": {"this_property": ["Our DFT code, r²SCAN+rVV10 single point with Bader charges (10 atoms, 150 k-points): 21 s on 4 vCPUs (AMD EPYC)."]}}